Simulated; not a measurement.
{"material": "amorphous In₆₈Si₂₆Al₆ oxide", "nominal_atomic_percent": {"Al": 2.28, "In": 25.86, "O": 61.98, "Si": 9.89}, "how_its_cells_were_made": "The learned potential PET-MAD-S 1.6 cooled 6 melts of about 100 atoms (starting temperature 3700 to 3900 K) at 82 to 87 K/ps, with its pressure corrected to DFT's, to 45% of their starting temperature, and then to 300 K in a few ps. VASP, in r²SCAN+rVV10 without spin, then relaxed each glass's atoms and volume at 0 K. Springs kept the hot anions from pairing. So fast a quench leaves more disorder than a real glass has, and the composition may really crystallise or unmix.", "cell": "Number 1 of 6. One cell's values scatter about the glass's.", "atoms_in_the_cell": {"Al": 2, "In": 26, "O": 62, "Si": 10}, "structure": {"method": "A learned potential's quench, last relaxed in r²SCAN+rVV10 by our DFT code.", "cubic_cell_side_angstrom": 10.971, "positions_angstrom": {"Al": [[0.47, 1.42, 5.77], [8.88, 6.83, 6.98]], "In": [[1.6, 0.54, 8.75], [8.02, 8.66, 9.3], [8.28, 4.4, 1.56], [6.14, 2.68, 10.76], [4.0, 5.48, 9.43], [1.58, 9.05, 4.83], [9.54, 9.39, 1.92], [0.44, 5.11, 2.22], [7.04, 5.2, 5.21], [1.88, 8.07, 0.31], [10.68, 1.76, 2.39], [6.26, 7.51, 2.98], [9.77, 10.12, 6.84], [2.89, 2.53, 0.54], [4.47, 10.59, 10.19], [10.23, 4.44, 5.38], [5.87, 8.43, 6.63], [0.65, 6.87, 8.1], [1.81, 3.61, 7.58], [5.28, 4.23, 2.74], [7.07, 5.36, 8.84], [4.21, 0.71, 6.38], [4.09, 5.81, 6.0], [2.85, 2.96, 4.26], [6.87, 0.75, 2.22], [9.27, 0.59, 10.19]], "O": [[5.96, 10.31, 5.86], [10.06, 2.3, 0.11], [3.13, 1.16, 9.99], [2.11, 5.43, 8.59], [8.53, 6.97, 5.22], [10.47, 5.94, 6.77], [8.7, 6.66, 9.72], [1.17, 3.85, 0.61], [2.16, 4.85, 3.36], [9.57, 1.2, 5.81], [5.7, 8.27, 1.21], [5.2, 4.39, 4.82], [5.88, 6.33, 10.28], [10.6, 0.03, 8.71], [1.45, 1.06, 1.41], [1.01, 2.63, 9.28], [5.71, 8.94, 9.72], [6.65, 9.87, 3.27], [2.8, 7.21, 4.51], [0.53, 9.56, 1.19], [8.06, 5.17, 7.05], [4.33, 1.64, 4.67], [9.81, 5.92, 1.06], [7.27, 7.5, 7.74], [5.34, 0.58, 8.24], [7.89, 10.46, 8.07], [7.06, 5.46, 2.93], [2.15, 10.21, 3.27], [3.78, 2.9, 2.32], [9.06, 0.45, 2.07], [8.37, 3.45, 4.99], [3.64, 7.34, 10.51], [9.75, 8.23, 7.78], [4.36, 6.18, 2.58], [1.58, 8.18, 6.9], [9.93, 3.63, 2.61], [2.66, 4.34, 5.9], [0.32, 7.15, 10.19], [7.55, 4.18, 10.54], [8.41, 9.63, 5.31], [2.99, 9.86, 0.73], [3.38, 9.77, 6.16], [2.2, 1.52, 6.96], [8.73, 9.7, 10.93], [10.63, 8.53, 3.95], [0.13, 3.05, 6.53], [4.36, 3.74, 10.56], [5.19, 5.09, 7.77], [4.1, 7.62, 7.45], [5.78, 7.09, 5.04], [0.89, 2.05, 4.14], [10.35, 5.91, 3.87], [7.37, 1.04, 4.42], [2.79, 9.64, 8.8], [5.65, 0.76, 0.54], [10.39, 4.69, 9.77], [8.53, 7.78, 2.75], [7.24, 1.84, 6.88], [1.76, 6.88, 2.0], [0.6, 10.61, 5.92], [6.8, 2.85, 1.9], [7.49, 1.54, 9.5]], "Si": [[1.85, 10.47, 1.74], [10.01, 6.13, 10.46], [0.13, 3.36, 10.4], [2.84, 6.34, 3.13], [5.25, 7.73, 10.76], [6.95, 0.83, 8.13], [2.98, 8.83, 7.4], [9.54, 7.34, 4.0], [7.14, 10.38, 4.74], [8.18, 1.95, 5.55]]}}, "density": {"method": "The volume that VASP's r²SCAN+rVV10 gave after the learned potential's quench.", "known_error": "It was 4% from the measured density (root mean square) in 45 oxide glasses and dense films.", "g_per_cm3": 5.42}, "thermal_conductivity": {"method": "Calculated by the harmonic theory of Allen and Feldman, in r²SCAN+rVV10 without spin, by our plane-wave PAW DFT code. That relaxed the cell's atoms again at its volume, to 0.003 eV/Å, and found its force constants by perturbation theory, at 500 eV and Γ. They were interpolated to 4×4×4 wavevectors, with the long-ranged forces of the Born charges. A mode's diffusivity sums its couplings to the others by the heat flux, and we gave that sum's delta function a Gaussian's standard deviation of 1.1 meV, which is four spacings of the lower half of the modes. The modes have Bose–Einstein statistics, and the structure is frozen at every temperature. Anharmonicity, the long free paths of sound waves, any electrons' heat and a film's interfaces are left out.", "known_error": "It usually reads low, and it failed its check on films. For about 55 bulk oxide glasses at room temperature, it gave a median 0.8 of the measured value, and 0.65 to 1.1 for eight in ten. About a quarter of those were measured as diffusivities, which we multiplied by our own heat capacities. For 19 oxide and nitride films the median was 0.8 too, but that range was 0.5 to 1.6, and it predicted the changes between one laboratory's films no better than assuming none. In–Zn and In–Ga–Zn oxides read 0.45 to 0.75, and no oxide of Hf or Zr could be checked. Other temperatures are nearly unchecked, and the cold values can be much lower still, as Si₃N₄'s was at 100 K.", "at_300_k_w_per_m_k": 0.627, "along_x_y_and_z_at_300_k_w_per_m_k": [0.64, 0.624, 0.616], "by_temperature_w_per_m_k": {"100 K": 0.383, "150 K": 0.485, "200 K": 0.55, "250 K": 0.595, "300 K": 0.627, "400 K": 0.666, "500 K": 0.689, "600 K": 0.703}}, "dielectric_response": {"method": "Perturbation theory in r²SCAN+rVV10 by our DFT code, on a shifted 2×2×2 mesh, with the ions' part from the harmonic modes at Γ. One soft mode can dominate that part in a cell.", "known_error": "These weren't themselves checked against measurements. In 356 oxide cells both constants were a median 2% above those of a method in VASP, whose static constant erred by about 25% against measured oxides. That one was 1.6 to 1.8 times too high for five of nine films with much La or Zr, and only 0.4 to 0.6 of the four highest measured constants, those of Nb₂O₅, SrTa₂O₆, LaLuO₃ and a bismuth borate.", "electronic_dielectric_constant": 3.65, "static_dielectric_constant": 12.4, "mean_born_charges_e": {"Al": 2.82, "In": 3.23, "O": -1.96, "Si": 3.17}}, "run_times": ["r²SCAN+rVV10 relaxation, perturbation theory with a field and Allen–Feldman sums in our DFT code (100 atoms): 683 s on 16 vCPUs (AMD EPYC)."]}